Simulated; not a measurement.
{"formula": "Tl2AgICl6", "space_group": "C2/m", "property": "refractive index and optical absorption", "method": {"name": "r²SCAN+rVV10 by independent particles, moved to HSE06's gap, without excitons, local fields, phonons or spin–orbit coupling", "program": "dft", "known_error": "In our tests on 54 crystals with direct gaps over 1.2 eV, it missed the refractive index measured below the gap by 3% on average, while Abbe numbers were about a quarter too high, and absorption near the edge was often only half the measured."}, "notes": ["Local fields, which are strong in a molecule or a molecular ion, would lower the index most along its bonds, and can halve the birefringence. If p, d or f levels of Tl and I form a band edge, spin–orbit coupling mixes them, which can shrink the spread between polarisations.", "The onsets share the error of HSE06's gap. In our tests on 80 compounds of Cu or Ag, HSE06 missed the measured gap by 0.35 eV on average, and was usually too narrow.", "Coordinates of k are in the reciprocal axes of the conventional cell.", "The remaining notes are on the crystal's structure and ground state.", "r²SCAN+rVV10 puts Cu's and Ag's filled d levels too high, so such a compound's gap is typically 1 to 2 eV too narrow, and can close."], "caution": "Some of these results are doubtful; see the notes after them.", "structure": {"cell": {"a": 10.543, "b": 10.493, "c": 6.876, "beta": 125.98}, "sites": [["Tl", "4g", 0, 0.2282, 0], ["Ag", "2c", 0, 0, 0.5], ["I", "2d", 0, 0.5, 0.5], ["Cl", "4h", 0, 0.2549, 0.5], ["Cl", "4i", 0.1456, 0, 0.9335], ["Cl", "4i", 0.2947, 0, 0.5832]], "relaxed_in": "r²SCAN+rVV10", "starting_structure": "a calculated one from the Alexandria database"}, "values": {"refractive_index_at_long_wavelengths": 2.5, "electronic_permittivity": 6.5, "refractive_index_at_589_nm": 3.39, "refractive_index_at_589_nm_by_polarisation": {"nearly perpendicular to the ab plane": 1.98, "at 5° from a": 3.56, "along b": 4.62}, "birefringence_at_long_wavelengths": 1.188, "birefringence_at_589_nm": 2.634, "abbe_number": null, "onset_of_direct_absorption_at_1_per_μm_eV": 1.68, "onset_above_band_gap_eV": 0.06, "onset_of_direct_absorption_at_10_per_μm_eV": 1.87, "direct_absorption_at_589_nm_per_μm": 21, "efficiency_of_an_ideal_solar_cell_0.5_μm_thick_by_direct_absorption_percent": 27.9}, "ground_state": {"method": "r²SCAN+rVV10", "program": "dft", "energy_above_hull_meV_per_atom": 93, "magnetic_order": "none"}, "notes_on_the_results": {"notes": ["Every transition is moved up by 0.55 eV, which makes the least direct gap 1.67 eV, as in HSE06. The band gap in HSE06 is 1.62 eV, and without phonons nothing is absorbed between the two.", "The transition across r²SCAN+rVV10's least direct gap, at a point near k = (0.07, 0, 0.23), is allowed: its Kane energy 2|p|²/m is 2.05 eV, as a mean over polarisations.", "Some polarisation reaches 1 per μm at 1.67 eV, and at 2.51 eV all of them do, a spread of 0.84 eV. The first polarisation lies along b and the last perpendicular to the ab plane, 90° apart.", "Up to 9 eV, the mean ε₂, smoothed by 0.1 eV, has peaks of 9.6 at 2.2 eV and 4.5 at 6.5 eV.", "Light of 589 nm lies above the direct gap, so the index there is the real part of a complex one, which we haven't tested and which can change fast with the wavelength. The mean index doesn't rise from 656 nm to 486, where it is 3.27 and 2.42, so it has no Abbe number.", "The mean indices, the absorption, its onsets and the efficiency are from n and k averaged over the three principal polarisations, whose permittivities are the eigenvalues of the complex tensor. The electronic permittivity is the mean of those eigenvalues in the static limit, and so needn't be the mean index squared. At 589 nm the three polarisations have indices of 1.98, 3.56 and 4.62, and coefficients 4πk/λ of 0.25, 7.3 and 54 per μm. The onsets that are given for single polarisations are for linear ones, which needn't be these. Where the polarisations differ much, a real film or powder can be far from their mean, depending on its grains' size and orientation.", "Sunlight (AM1.5G) offers 24.8 mA/cm² above the band gap of 1.62 eV, of which a film 500 nm thick on a mirror, with no reflection at its front, absorbs 23.0 by direct transitions. With only the radiative loss of a perfect absorber with that gap, a film's efficiency would be 27.9%.", "Spin–orbit coupling, which is left out, narrows the least direct gap by 0.08 eV, and may move the onsets by as much.", "The remaining notes are on the crystal's structure and ground state.", "The crystal's relaxation moved far from the starting structure.", "The crystal's relaxation began in space group Cm with 10 atoms in the primitive cell, and ended within 0.03 Å of the higher symmetry of space group C2/m."]}, "run_times": {"this_property": ["HSE06 single point with band energies (10 atoms, 60 k-points, bands at 4 k-points): 55 s on 16 vCPUs (Intel Xeon).", "r²SCAN+rVV10 single point with independent-particle optics (10 atoms, 60 k-points, 106 bands, k·p interpolation between the k-points): 45 s on 4 vCPUs (AMD EPYC).", "r²SCAN+rVV10 single point with independent-particle optics (10 atoms, 60 k-points, 1 k-point for the optics, 17 empty bands): 63 s on 4 vCPUs (Intel Xeon).", "Together these used 22 vCPU-minutes."]}}